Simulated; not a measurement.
{"material": "amorphous SiO₂/largely crystalline HfO₂ with an oxide layer of 75% Li and 25% Na", "family": "dipole layers between amorphous silica and largely crystalline hafnia", "design": {"dopant": "Li", "codopant": "Na", "share": 25}, "added_cations_1e14_per_cm2": {"Li": 5.44, "Na": 1.81}, "method": "Learned potentials made this structure. NEP89 quenched the two films, and PET-MAD relaxed them, and then, with every mass set to 25 u, melted the middle of the stack at 5000 K, held it at 3200 K for 4.5 ps, cooled it to 1400 K in 9 ps and then to 100 K, and relaxed it. r²SCAN at 500 eV (PAW, Γ point, dipole correction) then relaxed it for up to 12 steps, towards 0.12 eV/Å. Atoms tagged 0 stayed where the potentials put them, and those tagged 2 moved as one body. The undoped stacks' and crystalline oxides' values were calculated beforehand in the DFT code, with the same PAW files. A threshold shift is the vacuum step of a blank, which is the same stack with a layer of HfO₂, less this stack's.", "check_against_measurements": "This method missed its check: for six elements, differences between mean shifts were 0.32 V off, where 0.25 was allowed and predicting no change gives 0.44. That supports a large change's direction, and not its size. The other quantities are unchecked. No measured shift was compared for Li. No measured shift was compared for Na.", "limits": "There is no silicon channel, gate metal or fixed charge, and the layer was put at the interface by hand. The potentials have no explicit long-range electrostatics. PET-MAD's energies favour large dipoles more than r²SCAN's do, so it probably exaggerates differences between layers. The slab's free faces can set its gap. The melt's height is fixed by an assumed volume for each oxide, which the added thickness mostly repeats.", "note": "This is one small glass. Its step scatters from glass to glass by 0.6 to 1.2 V, depending on the layer, so only the mean of many is a prediction. A state's shares are as the DFT code divides it among the atoms, and another division would give other shares.", "zero_of_the_shifts": "The blank only adds HfO₂ to HfO₂, which should shift nothing, yet its vacuum step lies 0.26 ± 0.05 V from that of the stack with no layer, for an unknown cause. So the zero of these shifts is unsure by about that much, and those from the blank were mostly more negative than the measured ones.", "threshold_shift_of_all_cells_V": {"mean": -1.028, "standard_error": 0.078, "cells": 127, "mean_from_the_stack_with_no_layer": -0.762}, "r2SCAN": {"vacuum_step_hafnia_less_silica_eV": 0.73, "slab_gap_eV": 2.948, "highest_filled_state_shares": {"O": 0.93, "Si": 0.0, "Hf": 0.07, "Li": 0.0, "Na": 0.0}, "lowest_empty_state_shares": {"O": 0.62, "Si": 0.35, "Hf": 0.0, "Li": 0.02, "Na": 0.0}, "threshold_shift_V": -1.68, "largest_force_left_eV_per_angstrom": 0.664, "dopants": {"Li": {"effective_coordination_number": 3.11, "oxygen_bond_angstrom": 1.945, "share_of_its_oxygens_on_Si": 0.61, "share_of_its_oxygens_on_Hf": 0.67}, "Na": {"effective_coordination_number": 5.13, "oxygen_bond_angstrom": 2.379, "share_of_its_oxygens_on_Si": 0.5, "share_of_its_oxygens_on_Hf": 0.83}}, "Si_O_Si_bridges": 40, "oxygens_on_one_Si": 15, "O_O_bonds": 0}, "structure_from_the_learned_potentials": {"cell_angstrom": [10.5, 10.5, 28.0], "elements": "O O O O Si O O Si O O O Si O O Si O O Si O O O O O O O O O O Si O Si O Si O O Si O Si O O O O Si O Si O O Si O O Si Si Si O O Si O O O O O Si Si O Si Si O Si Si Si O O O O O O O O O O Hf Hf Hf Hf Hf O Hf O O Hf Hf O O O O O O O O Hf O O O Hf Hf O Hf O O Hf Hf O Hf O O Hf O O O O O O Hf O O Hf Hf Hf O O Hf Hf Hf O Hf O O O O O O O O O Li Na O Li O Li Li O Na Li O Li", "tags": "010000101011000010001100101101100111011101101010101010001111111000110110212121212221211122121222221122121221111222212111122112112111222211111221111111111111", "positions_angstrom": [[1.927, 1.31, 7.895], [4.425, 8.689, 15.905], [3.949, 4.829, 6.124], [0.362, 1.265, 5.774], [1.901, 1.433, 6.262], [4.692, 8.739, 5.64], [9.724, 2.548, 14.354], [2.369, 4.428, 6.254], [4.06, 0.695, 16.949], [0.579, 6.617, 7.698], [4.534, 3.851, 12.75], [5.992, 3.288, 12.288], [9.398, 4.539, 7.475], [5.057, 4.369, 8.325], [8.849, 8.543, 6.32], [2.846, 0.21, 5.748], [0.343, 6.841, 12.235], [0.757, 1.27, 9.012], [10.086, 7.746, 5.599], [2.122, 8.178, 6.119], [1.544, 1.075, 16.162], [0.927, 1.403, 12.588], [7.41, 8.107, 5.687], [7.438, 3.297, 8.7], [4.862, 2.261, 9.587], [5.612, 6.641, 6.934], [2.327, 7.638, 10.564], [10.353, 8.352, 10.125], [5.364, 5.053, 6.894], [0.803, 2.679, 9.822], [4.74, 1.134, 10.767], [6.166, 9.104, 7.758], [8.04, 3.655, 7.223], [3.249, 0.825, 11.35], [0.152, 5.148, 9.82], [9.114, 7.722, 9.394], [9.86, 1.13, 8.207], [3.089, 0.998, 15.619], [5.277, 10.347, 9.951], [1.35, 9.374, 12.215], [2.357, 2.89, 5.701], [1.026, 0.191, 10.145], [0.405, 2.823, 13.295], [6.804, 4.389, 6.413], [1.706, 0.367, 11.622], [1.598, 4.3, 7.71], [4.025, 8.32, 12.496], [5.981, 8.136, 6.45], [4.326, 6.007, 11.3], [1.528, 5.65, 5.499], [3.86, 7.567, 11.101], [9.491, 1.085, 6.62], [5.929, 3.451, 9.348], [8.904, 10.156, 6.168], [3.611, 9.394, 7.946], [0.962, 7.053, 6.181], [5.741, 1.699, 11.917], [8.119, 6.811, 10.16], [10.348, 3.772, 12.026], [2.964, 10.321, 14.477], [6.273, 4.086, 10.817], [8.064, 9.079, 15.46], [3.475, 4.982, 12.278], [8.875, 8.168, 7.894], [4.966, 9.235, 8.837], [0.256, 5.11, 8.213], [2.323, 4.369, 11.272], [0.847, 3.98, 10.765], [3.306, 9.262, 6.346], [0.945, 7.996, 11.364], [4.849, 7.904, 9.81], [8.444, 2.309, 6.4], [2.526, 6.527, 22.439], [7.914, 10.462, 16.212], [2.522, 1.278, 22.441], [9.486, 8.848, 14.716], [6.024, 8.967, 22.497], [8.061, 3.088, 16.55], [4.271, 1.317, 20.487], [3.015, 5.742, 13.616], [9.524, 5.156, 20.967], [4.274, 2.57, 22.071], [0.775, 7.819, 22.069], [8.213, 4.207, 14.961], [7.773, 7.82, 22.069], [2.514, 10.125, 18.886], [1.226, 7.939, 18.707], [5.645, 7.583, 17.838], [7.773, 1.32, 20.486], [0.774, 2.569, 22.07], [0.953, 4.074, 18.266], [2.525, 8.968, 22.501], [9.694, 5.612, 14.886], [0.776, 4.041, 20.681], [0.77, 1.319, 20.485], [2.524, 3.719, 22.499], [9.523, 6.524, 22.439], [7.771, 6.57, 20.484], [3.672, 2.376, 15.059], [10.203, 7.28, 15.873], [6.022, 6.526, 22.439], [9.524, 3.715, 22.492], [3.078, 7.664, 18.197], [2.526, 10.406, 20.972], [8.359, 2.624, 18.535], [6.024, 1.277, 22.441], [6.024, 5.156, 20.968], [9.381, 0.593, 18.843], [2.492, 5.233, 18.945], [4.364, 9.275, 17.939], [0.849, 0.801, 18.141], [7.774, 9.293, 20.681], [6.024, 10.406, 20.971], [9.525, 8.964, 22.492], [6.025, 3.718, 22.496], [6.047, 7.216, 15.908], [4.272, 6.567, 20.482], [5.806, 10.265, 18.845], [5.964, 5.184, 18.933], [2.22, 2.438, 18.576], [0.243, 6.552, 17.692], [4.274, 4.041, 20.682], [4.274, 7.818, 22.069], [6.358, 2.444, 18.521], [10.332, 2.479, 17.525], [7.774, 2.57, 22.07], [4.433, 2.193, 18.388], [3.231, 8.352, 14.402], [4.274, 9.291, 20.682], [1.568, 4.418, 16.415], [3.225, 4.301, 15.402], [4.321, 5.845, 18.165], [9.526, 10.406, 20.969], [0.778, 9.292, 20.683], [2.524, 5.156, 20.969], [7.774, 4.042, 20.68], [8.17, 7.775, 16.563], [4.261, 6.047, 16.011], [6.875, 5.492, 15.468], [0.429, 9.243, 17.505], [1.59, 3.613, 13.979], [9.524, 1.274, 22.442], [0.773, 6.567, 20.485], [4.156, 3.864, 17.299], [0.996, 5.783, 13.74], [0.601, 10.244, 14.505], [7.177, 3.586, 13.286], [9.273, 6.013, 11.756], [9.452, 4.396, 18.908], [6.198, 6.206, 10.404], [8.686, 1.489, 15.71], [6.793, 8.539, 14.599], [7.87, 6.283, 18.299], [0.655, 2.802, 15.791], [1.488, 7.682, 14.995], [7.66, 10.148, 18.094]]}, "structure_after_r2SCAN": {"cell_angstrom": [10.5, 10.5, 28.0], "elements": "O O O O Si O O Si O O O Si O O Si O O Si O O O O O O O O O O Si O Si O Si O O Si O Si O O O O Si O Si O O Si O O Si Si Si O O Si O O O O O Si Si O Si Si O Si Si Si O O O O O O O O O O Hf Hf Hf Hf Hf O Hf O O Hf Hf O O O O O O O O Hf O O O Hf Hf O Hf O O Hf Hf O Hf O O Hf O O O O O O Hf O O Hf Hf Hf O O Hf Hf Hf O Hf O O O O O O O O O Li Na O Li O Li Li O Na Li O Li", "tags": "010000101011000010001100101101100111011101101010101010001111111000110110212121212221211122121222221122121221111222212111122112112111222211111221111111111111", "positions_angstrom": [[1.927, 1.31, 7.895], [4.181, 7.944, 15.797], [3.949, 4.829, 6.124], [0.362, 1.265, 5.774], [1.901, 1.433, 6.262], [4.692, 8.739, 5.64], [9.776, 2.302, 14.275], [2.369, 4.428, 6.254], [3.806, -0.042, 16.851], [0.579, 6.617, 7.698], [4.49, 3.82, 12.756], [5.928, 3.205, 12.282], [9.398, 4.539, 7.475], [5.057, 4.369, 8.325], [8.849, 8.543, 6.32], [2.846, 0.21, 5.748], [0.373, 6.677, 12.234], [0.757, 1.27, 9.012], [10.086, 7.746, 5.599], [2.122, 8.178, 6.119], [1.286, 0.311, 16.106], [0.988, 1.272, 12.563], [7.41, 8.107, 5.687], [7.438, 3.297, 8.7], [4.859, 2.224, 9.568], [5.612, 6.641, 6.934], [2.21, 7.468, 10.404], [10.18, 8.212, 10.175], [5.364, 5.053, 6.894], [0.767, 2.666, 9.805], [4.713, 1.074, 10.732], [6.166, 9.104, 7.758], [8.04, 3.655, 7.223], [3.233, 0.674, 11.259], [0.128, 5.121, 9.809], [8.916, 7.694, 9.404], [9.86, 1.13, 8.207], [2.833, 0.321, 15.555], [5.348, 10.322, 9.942], [1.268, 9.217, 12.091], [2.357, 2.89, 5.701], [0.99, 0.132, 10.093], [0.457, 2.691, 13.248], [6.804, 4.389, 6.413], [1.693, 0.216, 11.564], [1.598, 4.3, 7.71], [3.909, 8.216, 12.315], [5.981, 8.136, 6.45], [4.288, 5.896, 11.122], [1.528, 5.65, 5.499], [3.755, 7.45, 10.939], [9.491, 1.085, 6.62], [5.922, 3.43, 9.342], [8.904, 10.156, 6.168], [3.611, 9.394, 7.946], [0.962, 7.053, 6.181], [5.662, 1.628, 11.924], [7.782, 6.844, 9.983], [10.338, 3.649, 12.031], [2.784, 9.771, 14.336], [6.248, 4.006, 10.841], [7.728, 8.482, 15.307], [3.45, 4.934, 12.172], [8.875, 8.168, 7.894], [4.966, 9.235, 8.837], [0.256, 5.11, 8.213], [2.3, 4.282, 11.212], [0.787, 3.959, 10.762], [3.306, 9.262, 6.346], [0.866, 7.818, 11.278], [4.761, 7.874, 9.714], [8.444, 2.309, 6.4], [2.301, 5.681, 22.345], [7.393, 9.885, 15.976], [2.297, 0.432, 22.348], [9.194, 8.394, 14.601], [5.799, 8.121, 22.404], [7.982, 2.452, 16.428], [4.046, 0.471, 20.394], [3.0, 5.855, 13.391], [9.3, 4.31, 20.874], [4.049, 1.724, 21.978], [0.55, 6.973, 21.975], [8.214, 3.773, 14.987], [7.548, 6.974, 21.975], [2.296, 9.298, 18.79], [1.021, 7.011, 18.641], [5.406, 6.843, 17.796], [7.548, 0.474, 20.393], [0.549, 1.723, 21.976], [0.754, 3.175, 18.256], [2.3, 8.122, 22.407], [9.532, 5.314, 14.712], [0.551, 3.195, 20.587], [0.545, 0.472, 20.392], [2.3, 2.873, 22.405], [9.298, 5.678, 22.346], [7.546, 5.723, 20.391], [3.385, 1.703, 14.963], [10.04, 6.962, 15.892], [5.797, 5.68, 22.345], [9.299, 2.869, 22.399], [2.857, 6.844, 18.082], [2.302, 9.56, 20.879], [8.128, 1.87, 18.438], [5.799, 0.431, 22.348], [5.799, 4.31, 20.874], [9.168, -0.401, 18.757], [2.224, 4.473, 18.849], [4.089, 8.512, 17.838], [0.606, -0.076, 18.094], [7.549, 8.447, 20.588], [5.799, 9.56, 20.878], [9.3, 8.118, 22.399], [5.8, 2.872, 22.402], [5.815, 6.497, 15.891], [4.047, 5.721, 20.388], [5.516, 9.521, 18.734], [5.779, 4.385, 18.848], [2.006, 1.58, 18.545], [-0.014, 5.811, 17.527], [4.049, 3.194, 20.588], [4.049, 6.972, 21.976], [6.151, 1.665, 18.361], [10.074, 1.6, 17.571], [7.55, 1.724, 21.976], [4.236, 1.344, 18.363], [3.076, 7.815, 14.201], [4.049, 8.445, 20.589], [1.278, 3.469, 16.383], [3.003, 3.559, 15.49], [4.131, 5.052, 18.144], [9.301, 9.56, 20.876], [0.553, 8.446, 20.589], [2.3, 4.309, 20.875], [7.549, 3.196, 20.586], [7.946, 7.355, 16.549], [4.153, 5.21, 15.981], [6.914, 4.92, 15.752], [0.258, 8.382, 17.397], [1.668, 3.56, 13.835], [9.3, 0.428, 22.348], [0.548, 5.721, 20.391], [3.89, 3.054, 17.326], [1.088, 5.641, 13.743], [0.404, 9.692, 14.252], [7.119, 3.4, 13.308], [9.311, 6.008, 12.927], [9.238, 3.62, 18.814], [6.158, 6.152, 10.503], [8.053, 0.898, 15.39], [6.562, 7.714, 14.444], [7.667, 5.526, 18.182], [0.249, 1.911, 15.848], [1.285, 7.279, 14.916], [7.443, 9.284, 17.924]]}, "run_times": ["melt and quench of 2 cells with the learned potential PET-MAD, 64 runs (156 atoms): 2,222 to 4,991 s each on 4 vCPUs (AMD EPYC, Intel Xeon).", "r²SCAN relaxation, 127 runs (156 atoms): 95 to 758 s each on 16 vCPUs (AMD EPYC, Intel Xeon).", "HSE06 single point, 4 runs (156 atoms): 324 to 595 s each on 16 vCPUs (AMD EPYC, Intel Xeon)."]}